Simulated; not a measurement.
{"property": "core-level binding energies and their shifts (XPS)", "surface": "bare TiN(100)", "species": "What this step leaves on the surface.", "step": "Further dissociation, on bare TiN(100): first ZnEt₂ dissociates at its bond to Et; and in this step the fragment gives Et to the face", "equation": "ZnEt* → Zn* + Et*", "notation": "A star marks what is bound to the surface. Et is ethyl.", "molecules": ["ZnEt₂, diethylzinc (DEZ)"], "structure_from": "r²SCAN+rVV10 in our DFT code relaxed it, after a search with a learned potential. In that functional the step's energy is +0.03 eV, where a negative one is downhill. That doesn't show that the step occurs, and the product may have lower forms.", "series": ["Core levels after a step on several surfaces: first ZnEt₂ dissociates at its bond to Et; and in this step the fragment gives Et to the face, changing the surface", "Core levels after a step on bare TiN(100): ZnEt₂ loses one Et after another, the first as it arrives from the gas, changing the number of ligands already lost"], "slab": "The slab was cut from the bulk crystal, with 4 atomic layers. The lowest 2 are held at the bulk's places. Here its cell has 52 Ti, 52 N, Zn, 4 C and 10 H in all, on 1.16 nm², which makes 0.86 of the added species per nm².", "definition": "A binding energy is the energy that takes one electron out of that atom's core shell, with the other electrons relaxed and the nuclei held, as in the main line of an X-ray photoelectron spectrum (XPS). It counts from the Fermi level. For a shift from a gas, the clean face's work function is added. A shift is this line less the other, so that a positive one is a higher binding energy. Its initial-state part is the change in the depth of the shell's Kohn–Sham level without a hole, and its final-state part is the rest, which is negative where the hole is better screened. Satellites, multiplets and vibrations are left out.", "method": "Plane-wave PAW DFT in VASP 6.6.1, in r²SCAN, RPBE and PBEsol, all on that one structure, with a cutoff of 450 eV, real-space projectors, Gaussian smearing of 0.15 eV, a Γ-centred 3×3 mesh, and the Coulomb kernel cut off across the vacuum. The PAW files are Ti_sv, N_GW, Zn, C and H. Each energy is the difference of two self-consistent total energies, with and without the hole (ΔSCF). The hole is spherical and has no spin, and the rest of the core is frozen. The runs have no spin. The electron goes to the Fermi level. Our own classical correction, for a charge and its mirror image with the calculated dipole, takes out the repulsion of the hole's periodic images. Charges are Bader's, from critic2, and count the hole's own. They're only a rough guide to a shift, since a hole makes its atom's basin swell, and the border between two atoms of one element moves easily. So a species' gain of Bader electrons overstates what the hole draws from the slab, most of all where its atom is bonded to the surface. A bond here is a distance within about 0.4 Å of the sum of two covalent radii.", "scale": "The calculation gives only differences, so each functional is made to match one measured line of each element, which no shift depends on: Zn 2p3/2 at 1021.8 eV from the Fermi level in zinc (as given by the X-Ray Data Booklet); C 1s at 290.84 eV in CH4 gas (as given by Wang and Chong, 2025); Ti 2p3/2 at 453.8 eV from the Fermi level in titanium (as given by the X-Ray Data Booklet); N 1s at 405.52 eV in NH3 gas (as given by Jana and Herbert, 2023).", "known_errors": "Our lab check was on faces of metals, clean and with atoms or small molecules. r²SCAN missed 19 measured shifts of the substrate's own top atoms by 0.07 eV on average, or 20% of their mean size (RPBE by 0.06 eV and PBEsol by 0.06 eV), and by 0.1 at most, and had the right sign in 15 of the 15 of 0.2 eV or more. It missed 34 binding energies by 0.20 eV on average, or 0.05% (RPBE by 0.26 eV and PBEsol by 0.27 eV), and by 0.7 at most. In a change of those from one species or surface to another it missed by 0.29 eV, or 23% of the changes' mean size. That met our own marks. It had no case like this one, with such a species on this sort of substrate, so these values' errors may be larger. The scale of Zn and Ti is set in a metallic crystal, and carries over to other materials less well. On such scales r²SCAN's binding energies of gases were off from measurements by -0.1 to +0.1 eV for Sn, -1.2 to -0.3 eV for Ti, -1.1 to -0.3 eV for Cr, +0.3 to +0.4 eV for Fe and +0.2 to +0.9 eV for Co (at most 0.3%), and no other element was tested. A distance between such a line and another element's has that error too, and shifts between like compounds should be surer. On the molecules by which we chose the PAW files, r²SCAN's shifts differed on average from those of all-electron PySCF, whose whole core relaxes, by 0.14 eV for Zn (6%; 3 molecules; 0.29 eV in the final-state part alone), 0.05 eV for C (1%; 10 molecules; 0.03 eV in the final-state part alone), 0.09 eV for Ti (3%; 3 molecules; 0.10 eV in the final-state part alone) and 0.04 eV for N (1%; 8 molecules; 0.02 eV in the final-state part alone). In tests on Al, Cu or Ru, a line moved by 0.02 eV on average and 0.07 at most with the holes twice as far apart, at the same coverage (6 holes, in PBEsol); by 0.01 eV on average and 0.02 at most with a finer k-mesh (6 holes, in PBEsol); by 0.04 eV on average and 0.14 at most with a cutoff of 600 eV and exact projectors (6 holes, in r²SCAN). At the top of a tall species the holes' distance moved one by 0.11 eV. No thicker slab of a metal was tested. No shift of a surface species from a free molecule was checked against measurements, and such a one also has the error of the face's vacuum level. The lines are for this coverage, and include the field of the species in the other cells. In three PBEsol tests outside metals, a quarter of the coverage moved a line by 0.14 to 0.37 eV, or 14 to 27% of the species' change to the vacuum level. A line also depends on its structure: bonds 0.02 Å shorter moved one molecule's Hf 4f by 0.22 eV.", "substrate": {"about": "Its own lines are of a hole in a supercell of 128 atoms of the bulk crystal, at the slab's calculated lattice. The scales' crystals have lattices of their own, so even a pure metal's line can differ a little from the one that sets its scale.", "binding_energy_eV": {"Ti 2p3/2": {"r²SCAN": 454.73, "RPBE": 454.75, "PBEsol": 454.76}, "N 1s": {"r²SCAN": 397.22, "RPBE": 397.22, "PBEsol": 397.43}}, "clean_face's_work_function_eV": {"r²SCAN": 2.71, "RPBE": 2.63, "PBEsol": 2.91}, "work_function_with_the_species_in_r²SCAN_eV": 3.3}, "lines": [{"line": "Zn 2p3/2", "atom": "Zn1", "which_is": "Zn, bonded to Ti of the surface", "atoms_like_it_with_itself": 1, "bond_lengths_ang": {"surface Ti": [2.83]}, "height_over_the_clean_face's_outermost_heavy_atom_ang": 2.7, "binding_energy_eV": {"r²SCAN": 1022.4, "RPBE": 1022.37, "PBEsol": 1022.34}, "shifts": [{"from": "free ZnEt2's Zn bonded to 2 C", "eV": {"r²SCAN": -3.31, "RPBE": -3.28, "PBEsol": -3.12}, "initial-state_part_in_r²SCAN_eV": -0.88, "final-state_part_in_r²SCAN_eV": -2.43}], "in_r²SCAN": {"bader_charge_without_and_with_the_hole_e": [0.05, 0.18], "species'_gain_of_bader_electrons_with_the_hole": 0.88, "correction_for_the_hole's_images_already_included_eV": 0.0}}, {"line": "C 1s", "atom": "C2", "which_is": "C in C2H5, bonded to 2 H and C, and to Ti of the surface", "atoms_like_it_with_itself": 2, "bond_lengths_ang": {"H": [1.1, 1.1], "C": [1.52], "surface Ti": [2.17]}, "height_over_the_clean_face's_outermost_heavy_atom_ang": 2.3, "binding_energy_eV": {"r²SCAN": 283.32, "RPBE": 283.29, "PBEsol": 283.31}, "shifts": [{"from": "free ZnEt2's C bonded to 2 H, C and Zn", "eV": {"r²SCAN": -3.43, "RPBE": -3.51, "PBEsol": -3.4}, "initial-state_part_in_r²SCAN_eV": -1.22, "final-state_part_in_r²SCAN_eV": -2.21}], "in_r²SCAN": {"bader_charge_without_and_with_the_hole_e": [-0.33, -1.13], "species'_gain_of_bader_electrons_with_the_hole": 0.54, "range_of_the_like_atoms'_initial-state_shifts_from_this_one_eV": [0.0, 0.13], "correction_for_the_hole's_images_already_included_eV": -0.04}}, {"line": "C 1s", "atom": "C3", "which_is": "C in C2H5, bonded to 3 H and C", "atoms_like_it_with_itself": 2, "bond_lengths_ang": {"H": [1.09, 1.1, 1.11], "C": [1.52]}, "height_over_the_clean_face's_outermost_heavy_atom_ang": 2.8, "binding_energy_eV": {"r²SCAN": 285.06, "RPBE": 284.99, "PBEsol": 284.89}, "shifts": [{"from": "free ZnEt2's C bonded to 3 H and C", "eV": {"r²SCAN": -2.6, "RPBE": -2.71, "PBEsol": -2.61}, "initial-state_part_in_r²SCAN_eV": -0.53, "final-state_part_in_r²SCAN_eV": -2.07}], "in_r²SCAN": {"bader_charge_without_and_with_the_hole_e": [0.15, -1.09], "species'_gain_of_bader_electrons_with_the_hole": 0.5, "range_of_the_like_atoms'_initial-state_shifts_from_this_one_eV": [0.0, 0.06], "correction_for_the_hole's_images_already_included_eV": -0.06}}, {"line": "Ti 2p3/2", "atom": "Ti4", "which_is": "surface Ti bonded to 5 N, and to Zn of the species", "atoms_like_it_with_itself": 1, "bond_lengths_ang": {"N": [2.03, 2.12, 2.12, 2.13, 2.13], "species Zn": [2.83]}, "height_over_the_clean_face's_outermost_heavy_atom_ang": -0.1, "binding_energy_eV": {"r²SCAN": 454.78, "RPBE": 454.78, "PBEsol": 454.78}, "shifts": [{"from": "the substrate's own line", "eV": {"r²SCAN": 0.05, "RPBE": 0.02, "PBEsol": 0.02}, "initial-state_part_in_r²SCAN_eV": 0.08, "final-state_part_in_r²SCAN_eV": -0.03}], "in_r²SCAN": {"bader_charge_without_and_with_the_hole_e": [1.78, 1.4], "correction_for_the_hole's_images_already_included_eV": 0.0}}, {"line": "Ti 2p3/2", "atom": "Ti5", "which_is": "surface Ti bonded to 5 N, and to C of the species", "atoms_like_it_with_itself": 2, "bond_lengths_ang": {"N": [2.12, 2.12, 2.12, 2.13, 2.27], "species C": [2.17]}, "height_over_the_clean_face's_outermost_heavy_atom_ang": 0.1, "binding_energy_eV": {"r²SCAN": 455.13, "RPBE": 455.04, "PBEsol": 455.0}, "shifts": [{"from": "the substrate's own line", "eV": {"r²SCAN": 0.4, "RPBE": 0.28, "PBEsol": 0.24}, "initial-state_part_in_r²SCAN_eV": 0.32, "final-state_part_in_r²SCAN_eV": 0.08}], "in_r²SCAN": {"bader_charge_without_and_with_the_hole_e": [1.93, 1.55], "correction_for_the_hole's_images_already_included_eV": 0.0}}], "agreement_of_the_functionals": {"shifts_whose_sign_they_agree_on": 4, "shifts_whose_sign_they_disagree_on": 0, "other_shifts_within_0.1_eV_of_zero_in_one_or_more": 1, "their_mean_span": "0.12 eV, or 6% of the shifts' mean size"}, "clean_face's_top_atoms'_binding_energies_in_r²SCAN_eV": ["Ti bonded to 5 N, 0.2 Å deep: 454.80", "Ti bonded to 6 N, 2.2 Å deep: 454.55"], "structure": {"about": "In Å, with z along the outward normal. The atoms with lines are numbered, and the rest of the species and the slab's nearest atoms follow.", "cell_ang": [[10.77, 0.0, 0.0], [0.0, 10.77, 0.0], [0.0, 0.0, 21.0]], "atoms": ["Zn1 0.00 0.00 0.00", "C2 -3.13 -4.90 -0.43", "C3 -2.58 -3.58 0.11", "Ti4 0.00 -0.04 -2.83", "Ti5 -3.32 -5.00 -2.59", "C -3.33 0.31 0.15", "C -2.75 1.59 -0.43", "H -4.28 0.04 -0.35", "H -2.65 -0.54 0.02", "H -3.56 0.36 1.22", "H -1.79 1.84 0.05", "H -3.41 2.44 -0.19", "H -1.63 -3.31 -0.37", "H -3.28 -2.76 -0.05", "H -2.35 -3.61 1.19", "H -4.11 -5.11 0.02", "H -2.48 -5.73 -0.14", "N -0.01 -0.04 -4.86", "N 2.07 0.38 -2.73", "N -5.40 -5.42 -2.73", "N -3.74 -2.93 -2.75", "N -2.08 -0.46 -2.74", "N -2.91 -7.07 -2.76", "N 0.41 -2.12 -2.72", "N -0.42 2.04 -2.73", "N -1.24 -4.60 -2.76", "Ti -2.49 1.62 -2.60", "N -3.32 -5.01 -4.86", "Ti -1.67 -2.54 -2.85", "Ti -4.15 -0.85 -2.86", "N -4.58 1.21 -2.76", "Ti -2.08 -0.43 -4.86", "Ti 0.40 -2.10 -4.87", "Ti 2.05 0.38 -4.87", "Ti -0.45 2.02 -4.86", "Ti 2.48 -1.70 -2.86", "Ti -5.80 -3.35 -2.86", "Ti -0.84 -6.66 -2.86", "Ti 1.66 2.45 -2.87", "Ti -4.98 -7.49 -2.86", "Ti -3.73 -2.96 -4.87"]}, "run_times": ["the ground state of a slab in VASP, in PBEsol and then RPBE and then r²SCAN (119 atoms): 2,578 s on 16 vCPUs (Intel Xeon).", "a core hole of a slab in VASP, in PBEsol and then RPBE and then r²SCAN, 5 runs (119 atoms): 2,240 to 7,917 s each on 16 vCPUs (AMD EPYC)."]}